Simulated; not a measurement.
{"formula": "C14H14N2", "space_group": "P-1", "property": "orbital make-up of the electronic states", "method": {"name": "r²SCAN+rVV10, with Löwdin's projections of the states", "program": "our DFT code", "known_error": "In our tests on 61 crystals, our DFT code and VASP agreed within 0.05 eV on a centre and 1 point on a share nine times in ten, but another choice of orbitals often changes a share by 10 to 60% of itself, and typically moves a centre by 0.1 eV, or by 0.3 for an early metal's d and 0.7 for a metal's p."}, "notes": ["Our DFT code projects the states on free atoms' orbitals, made orthogonal by Löwdin's method, and our own script averages over energy, so counts and shares are approximate.", "A shell's centre is the mean energy of the middle 80% of its filled states, over all its element's atoms, and its marks are the means around their 10% and 90% points. Its count includes its share of the bonds, so a formally empty shell has one too.", "Energies are from the valence-band top, and states are counted down to −12 eV. A shell may have gaps between its marks, so its centre is a mean and needn't be a level. Weight in a distant band can pull a mark far out, and the centre too.", "The shares of the highest filled and the lowest empty state are means over any states that are degenerate with them. Those within 0.3 eV can differ, since a flatter band nearby can outweigh that state.", "The rest of the states lies in shells that aren't named, such as most elements' outer s, or in no orbital, as between the atoms.", "The remaining notes are on the crystal's structure and ground state.", "In a crystal of molecules, the gap in r²SCAN+rVV10 was typically 35 to 45% narrower than by G₀W₀ in our tests."], "caution": "Some of these results are doubtful; see the notes after them.", "structure": {"cell": {"a": 7.057, "b": 7.769, "c": 10.581, "alpha": 80.07, "beta": 73.23, "gamma": 81.08}, "sites": [["C", "2i", 0.031, 0.2567, 0.082], ["C", "2i", 0.052, 0.2195, 0.3083], ["C", "2i", 0.1169, 0.294, 0.1756], ["C", "2i", 0.101, 0.8877, 0.6529], ["C", "2i", 0.1203, 0.8526, 0.8789], ["C", "2i", 0.1897, 0.9239, 0.7461], ["C", "2i", 0.22, 0.6978, 0.3336], ["C", "2i", 0.2857, 0.2238, 0.6587], ["C", "2i", 0.2795, 0.7823, 0.2043], ["C", "2i", 0.3223, 0.5369, 0.3721], ["C", "2i", 0.3577, 0.0387, 0.7026], ["C", "2i", 0.4409, 0.7089, 0.1111], ["C", "2i", 0.4586, 0.4514, 0.8504], ["C", "2i", 0.4839, 0.4622, 0.2785], ["H", "2i", 0.0813, 0.3128, -0.0216], ["H", "2i", 0.1233, 0.2446, 0.3805], ["H", "2i", 0.093, 0.7555, 0.4049], ["H", "2i", 0.1543, 0.9435, 0.5492], ["H", "2i", 0.1647, 0.5227, 0.572], ["H", "2i", 0.1866, 0.8813, 0.9524], ["H", "2i", 0.2344, 0.3794, 0.1468], ["H", "2i", 0.1808, 0.299, 0.7333], ["H", "2i", 0.1988, 0.9072, 0.177], ["H", "2i", 0.3336, 0.5121, 0.9215], ["H", "2i", 0.4224, 0.0351, 0.7855], ["H", "2i", 0.4748, 0.9884, 0.6202], ["H", "2i", 0.4367, 0.6614, 0.6918], ["H", "2i", 0.4883, 0.7754, 0.0102], ["N", "2i", 0.2609, 0.4545, 0.5012], ["N", "2i", 0.3392, 0.2893, 0.536]], "relaxed_in": "r²SCAN+rVV10", "starting_structure": "a measured one from the Crystallography Open Database"}, "values": {"filled_shells": {"C 2p": {"electrons_per_atom": 2.9, "centre_eV": -5.3, "lower_mark_eV": -9.8, "upper_mark_eV": -1.7}, "H 1s": {"electrons_per_atom": 0.7, "centre_eV": -6.42, "lower_mark_eV": -10.4, "upper_mark_eV": -3.5}, "N 2p": {"electrons_per_atom": 3.4, "centre_eV": -5.69, "lower_mark_eV": -11.0, "upper_mark_eV": -1.1}}, "shares_within_0.3_eV_of_the_valence_band_top_percent": {"C 2p": 63, "N 2p": 35, "H 1s": 1, "the rest": 2}, "shares_within_0.3_eV_of_the_conduction_band_bottom_percent": {"C 2p": 78, "N 2p": 11, "H 1s": 3, "the rest": 8}, "shares_of_the_highest_filled_state_percent": {"C 2p": 61, "N 2p": 36, "H 1s": 1, "the rest": 1}, "shares_of_the_lowest_empty_state_percent": {"C 2p": 78, "N 2p": 11, "H 1s": 3, "the rest": 8}}, "ground_state": {"method": "r²SCAN+rVV10", "program": "our DFT code", "energy_above_hull_meV_per_atom": 193, "magnetic_order": "none"}, "notes_on_the_results": {"notes": ["What a shell has below the lowest energy that is counted, as in the 2s bands of N, O and F, is left out, so its count can be short. That limit may run through a band here, so the marks and centres of H 1s and N 2p may depend on it.", "The remaining notes are on the crystal's structure and ground state.", "Its volume ends 9% smaller than in the measured structure from which it began. The calculation leaves out thermal and zero-point expansion."]}, "run_times": {"this_property": ["Our DFT code, r²SCAN+rVV10 single point with density of states (60 atoms, 48 k-points, 432-point k-mesh for the density of states): 2.2 min on 16 vCPUs (AMD EPYC)."]}}